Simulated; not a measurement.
{"formula": "La2YRhO6", "space_group": "P2_1/c", "property": "point defect", "of": {"defect": "La vacancy"}, "method": {"name": "HSE06 supercell at one k-point, with the atoms held where r²SCAN left them after a search in PBEsol, and corrected for its size", "program": "VASP 6.6.1, with our DFT code for the band gap and the permittivities, and pydefect 0.10.1 for the correction"}, "notes": ["Charges from +1 to −3 were calculated, in a supercell of 80 atoms whose images lie 11.4 Å apart. There, at one mean-value k-point, away from Γ, VASP relaxed 44 defect structures with PBEsol, and then, with r²SCAN, the best at each charge that the defect held. A relaxation stops, often at its first step in the second functional, once it is predicted to gain under 4 meV more in the first or 8 meV in the second, and that gain is counted. One that runs out of steps may have up to 50 meV left. The size correction (after Kumagai and Oba) uses a static permittivity of 21 to 23 by axis.", "The remaining notes are on the crystal's structure and ground state.", "In our tests on compounds of Rh, Ir, Pd, Pt or Au with oxygen or a halogen, the gap in r²SCAN was typically 30 to 50% narrower than HSE06's, which may itself be too wide."], "caution": "Some of these results are doubtful; see the notes after them.", "values": {"stable_charges": null, "transition_levels": null}, "structure": {"cell": {"a": 5.712, "b": 5.904, "c": 9.88, "beta": 124.25}, "sites": [["La", "4e", 0.2673, 0.0536, 0.7509], ["Y", "2a", 0, 0, 0], ["Rh", "2d", 0.5, 0, 0.5], ["O", "4e", 0.1536, 0.0382, 0.2612], ["O", "4e", 0.2649, 0.6949, 0.0554], ["O", "4e", 0.3678, 0.2098, 0.0563]], "relaxed_in": "r²SCAN", "starting_structure": "a calculated one from the Alexandria database"}, "ground_state": {"method": "r²SCAN", "program": "our DFT code", "energy_above_hull_meV_per_atom": 32, "magnetic_order": "none"}, "notes_on_the_results": {"notes": ["VASP then ran HSE06 on four of the defect's structures and on the perfect cell, with the atoms held. Those are the states that were stable in r²SCAN or might become so, and the hybrid hasn't tested any other charge. The valence-band top is the perfect cell's highest level, moved by r²SCAN's step from its k-point to the true top, and the gap of 3.6 eV is HSE06's by our DFT code.", "Its levels in HSE06 aren't settled, since not every run finished soundly.", "Counting from the valence-band top, the study from r²SCAN's energies, in the same gap, has (0/−1) not settled; (−1/−2) not settled; (−2/−3) at 1.26 eV. Not all of that study's levels are settled.", "These further numbers aren't settled. By HSE06's own states, at −2 and −3, (−2/−3) lies 0.95 eV above the valence-band top."], "on_the_method": {"known_error": "This sort of defect wasn't checked systematically, but donors' levels deeper than 0.1 eV were 0.3 eV from measured ones on average, and anion vacancies' 0.5 eV."}}, "run_times": {"this_property": ["Our DFT code, r²SCAN single point (20 atoms, 36 k-points): 19 s on 4 vCPUs (Intel Xeon).", "Our DFT code, HSE06 single point with band energies (20 atoms, 36 k-points, bands at 6 k-points): 3.5 min on 16 vCPUs (Intel Xeon).", "Our DFT code, r²SCAN single point with band energies (20 atoms, 80 k-points, bands at 4 k-points): 24 s on 4 vCPUs (Intel Xeon).", "Our DFT code, r²SCAN DFPT Γ-point phonons, permittivity and Born charges with their ground state (20 atoms, 60 k-points, further k-points of its own for the field's response): 96 s on 16 vCPUs (Intel Xeon).", "pydefect, finite-size charge corrections, 54 runs: 1 to 4 s each on 4 vCPUs, summing to 2.0 min.", "Its runs, timed or not, include those on the perfect crystal, and the semilocal search for the defect's structures."]}}